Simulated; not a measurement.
{"formula": "Zr2Ni7", "space_group": "C2/m", "property": "surface energy and work function", "of": {"face": "(0 1 0)", "terminations": ["2 Ni, with 2 Ni at 0.68 Å and 2 Ni at 1.37 Å beneath it as cut", "Zr2Ni, with 2 Ni at 1.36 Å beneath it as cut"]}, "method": {"name": "r²SCAN on a slab", "program": "dft", "known_error": "In our r²SCAN tests, work functions were 0.2 eV too low on average and up to 0.7 (37 faces of 16 crystals), and five elements' mean surface energies within 21% of measurement; compounds' are untested."}, "notes": ["The slab has no spin, so any moment that Ni would take up at the face is left out.", "The surface stress is rough: in our test on one face of a metal, it went from 0.8 to 1.9 N/m with the mesh and the thickness.", "The cut breaks 43.0 Zr–Ni (2.69 to 2.87 Å) and 21.5 Ni–Ni (2.35 to 2.71 Å) bonds per nm², for the two new faces together.", "The slab's two sides differ, so its energy and stress are their means, and any pair of numbers is in the order of the terminations.", "The slab is bare and stoichiometric. A learned potential (PET-OMat) chose its cut and starting positions, from which r²SCAN relaxed it, with its middle held. A reconstruction may have been missed, and no other thickness was tried."], "structure": {"cell": {"a": 4.648, "b": 8.157, "c": 6.241, "beta": 106.03}, "sites": [["Zr", "4i", 0.3917, 0, 0.7277], ["Ni", "2a", 0, 0, 0], ["Ni", "4e", 0.25, 0.25, 0], ["Ni", "8j", 0.1269, 0.1663, 0.3434]], "relaxed_in": "r²SCAN", "starting_structure": "a calculated one from the Materials Project", "slab": {"atoms": 27, "thickness_A": 12.2, "surface_cell": {"a": 4.65, "b": 6.24, "gamma": 74.0}}}, "values": {"mean_surface_energy_J_per_m2": 2.47, "work_function_eV": [4.79, 3.87], "mean_tensile_surface_stress_averaged_over_directions_N_per_m": 0.8, "outer_atoms_move_out_from_slab_middle_A": [{"Ni": -0.3}, {"Zr": -0.18, "Ni": 0.04}]}, "ground_state": {"method": "r²SCAN", "program": "dft", "energy_above_hull_meV_per_atom": 0, "magnetic_order": "none"}, "run_times": {"this_property": ["The learned potential PET-OMat, first guess at the structure, which DFT may not use (9 atoms): 8 s on 4 vCPUs (Intel Xeon).", "The learned potential PET-OMat, screening and relaxations of candidate slabs, 4 runs (at most 112 atoms): from 53 s (1 face) to 4.1 min (13 faces) on 16 vCPUs (AMD EPYC), summing to 8.1 min.", "r²SCAN relaxation in a fixed cell, 5 runs (cell with vacuum): from 28 s (27 atoms, 64 k-points, 5 steps) to 79 s (54 atoms, 24 k-points, 4 steps) on 16 vCPUs (AMD EPYC), summing to 4.6 min.", "r²SCAN single point, 9 runs: from 21 s (9 atoms, 1,584 k-points) to 1.9 min (54 atoms, 60 k-points, cell with vacuum) on 16 vCPUs (AMD EPYC), summing to 9.2 min.", "Together these used 5.8 vCPU-hours.", "These runs were for 5 cuts of its faces together."]}}